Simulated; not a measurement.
{"formula": "K2UI8", "space_group": "C2/m", "property": "orbital make-up of the electronic states", "method": {"name": "r²SCAN+rVV10, with Löwdin's projections of the states", "program": "our DFT code", "known_error": "In our tests on 61 crystals, our DFT code and VASP agreed within 0.05 eV on a centre and 1 point on a share nine times in ten, but another choice of orbitals often changes a share by 10 to 60% of itself, and typically moves a centre by 0.1 eV, or by 0.3 for an early metal's d and 0.7 for a metal's p."}, "notes": ["Our DFT code projects the states on free atoms' orbitals, made orthogonal by Löwdin's method, and our own script averages over energy, so counts and shares are approximate.", "A shell's centre is the mean energy of the middle 80% of its filled states, over all its element's atoms, and its marks are the means around their 10% and 90% points. Its count includes its share of the bonds, so a formally empty shell has one too.", "Energies are from the valence-band top, and states are counted down to −12 eV, or −17 for K 3p, U 6d and I 5p. A shell may have gaps between its marks, so its centre is a mean and needn't be a level. Weight in a distant band can pull a mark far out, and the centre too.", "In reality the 5f states of U are much changed by spin–orbit coupling and by correlation, which are left out, so their figures are only a rough guide.", "The shares of the highest filled and the lowest empty state are means over any states that are degenerate with them. Those within 0.3 eV can differ, since a flatter band nearby can outweigh that state.", "The rest of the states lies in shells that aren't named, such as most elements' outer s, or in no orbital, as between the atoms. Most metals' empty p shells aren't projected on, so their neighbours' counts and shares take in part of that weight.", "The d shell of U is wide enough to take in part of the neighbours' states, so its weight in the filled states can be too high.", "These states are calculated without spin–orbit coupling, which would split I 5p.", "The remaining notes are on the crystal's structure and ground state.", "A partly filled 5f shell has several states in r²SCAN, and a calculation can end in one that is up to 0.1 eV per atom above the lowest, with another gap and another ranking of the magnetic orders.", "The ground state's moments on uranium are the spins alone, without the orbital moments that spin–orbit coupling brings. The real moments on uranium, and their order, may be quite different, or they may vanish.", "r²SCAN puts the filled 5f levels of uranium too high and the empty ones too low, so the real gap may be much wider than r²SCAN's, as it was by 1.5 to 2 eV in our tests of three dioxides.", "With spin–orbit coupling a gap in r²SCAN+rVV10 is usually too narrow, so it needn't be nearer the real one than the gap without.", "r²SCAN+rVV10 can choose the wrong magnetic order, or give one to a crystal that really has none."], "caution": "The crystal's structure or ground state is in some doubt; see the notes after the results.", "structure": {"cell": {"a": 15.123, "b": 10.613, "c": 7.549, "beta": 118.47}, "sites": [["K", "4i", 0.3036, 0, 0.6455], ["U", "2a", 0, 0, 0], ["I", "4i", 0.1796, 0, 0.9213], ["I", "4i", 0.4069, 0, 0.3212], ["I", "8j", 0.0971, 0.1957, 0.32]], "relaxed_in": "r²SCAN+rVV10", "starting_structure": "a calculated one from the Alexandria database"}, "values": {"filled_shells": {"K 3p": {"electrons_per_atom": 6.0, "centre_eV": -13.48, "lower_mark_eV": -13.6, "upper_mark_eV": -13.4}, "U 6d": {"electrons_per_atom": 2.4, "centre_eV": null, "lower_mark_eV": null, "upper_mark_eV": -1.7}, "U 5f": {"electrons_per_atom": 2.9, "centre_eV": -0.59, "lower_mark_eV": -1.6, "upper_mark_eV": 0.0}, "I 5p": {"electrons_per_atom": 5.3, "centre_eV": -1.76, "lower_mark_eV": -3.2, "upper_mark_eV": -0.8}}, "shares_within_0.3_eV_of_the_valence_band_top_percent": {"U 5f": 76, "I 5p": 23, "the rest": 1}, "shares_within_0.3_eV_of_the_conduction_band_bottom_percent": {"U 5f": 90, "I 5p": 9}, "shares_of_the_highest_filled_state_percent": {"U 5f": 72, "I 5p": 27, "the rest": 1}, "shares_of_the_lowest_empty_state_percent": {"U 5f": 92, "I 5p": 8, "the rest": 1}}, "ground_state": {"method": "r²SCAN+rVV10", "program": "our DFT code", "energy_above_hull_meV_per_atom": 68, "magnetic_order": "antiferromagnetic"}, "notes_on_the_results": {"notes": ["Part of U 6d lies far down, among the s bands, which pull its lower mark down to −11.9 eV, and can pull its centre too, which comes out at −3.46 eV, so neither is given as a value.", "The highest energy at which K 3p holds most of the states is −13.43 eV, and the next band begins 0.20 eV above that.", "The remaining notes are on the crystal's structure and ground state.", "The ground state's band edges weren't searched for again with spin–orbit coupling, so its gap with that may be too wide."]}, "run_times": {"this_property": ["Our DFT code, r²SCAN+rVV10 single point with density of states, with its SCF unconverged (22 atoms, 60 k-points, 224-point k-mesh for the density of states, spin-polarised): 20 min on 16 vCPUs (Intel Xeon).", "Our DFT code, r²SCAN+rVV10 single point with density of states (22 atoms, 60 k-points, 224-point k-mesh for the density of states, spin-polarised): 58 min on 32 vCPUs (Intel Xeon).", "Together these used 36 vCPU-hours."]}}